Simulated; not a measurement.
{"formula": "YNi4Cu", "space_group": "P-6m2", "property": "relaxed structure and formation energy", "method": {"name": "r²SCAN", "program": "dft", "known_error": "On magnetic metals in our tests, it missed measured formation enthalpies by 0.08 eV per atom and volumes by 2% on average. Its competing phases and elements may have used any of our builds. Put on one zero, their energies agreed within 0.13 meV per atom in nine of ten, but about one magnetic run in fifty ended in another state."}, "notes": ["A learned potential took the relaxation's first steps, and DFT finished it. No distortion of lower symmetry was looked for, except any that an order of spins or orbitals brings, so the crystal may be unstable against one.", "The hull is built from a list of measured and predicted phases of these elements, in the same method. Most of those were relaxed by a learned potential and then loosely by DFT, which in a few left the potential's cell as it was.", "In our tests the cohesive energies of 22 transition metals missed by 0.4 eV per atom on average, and a compound carries its elements' errors in proportion.", "The states at the Fermi level are averaged over about 0.1 eV.", "A label such as Ni1 counts that element's sites, in the structure's order.", "The formation energy is relative to hcp Y (ferromagnetic in r²SCAN, unlike the real metal; the moments lower that metal by about 40 meV per Y atom), ferromagnetic fcc Ni and fcc Cu."], "caution": "Some of these results are doubtful; see the notes after them.", "values": {"formation_energy_eV_per_atom": -0.274, "energy_above_hull_meV_per_atom": 2, "cohesive_energy_eV_per_atom": 4.71, "band_gap_eV": 0.0, "states_at_fermi_level_per_eV_per_atom": 0.8, "unenhanced_sommerfeld_coefficient_mJ_per_K2_per_mol_of_atoms": 1.89, "density_g_per_cm3": 7.97, "volume_Å3_per_atom": 13.44, "magnetic_order": "ferromagnetic", "kind_of_order_is_decided_in_this_method": true, "net_moment_μB_per_formula_unit": 1.25, "dimensions_of_bonding": 3, "is_polar": false, "nearest_neighbours_Å": {"Ni–Ni": 2.41, "Ni–Cu": 2.42, "Y–Cu": 2.81}, "neighbours": {"Y": "3 Cu at 2.81 Å and 15 Ni (3 at 2.81 and 12 at 3.13 Å)", "Ni1": "6 Ni at 2.41 Å, 3 Y at 2.81 Å and 3 Cu at 2.81 Å", "Ni2": "6 Ni (2 at 2.41, 2 at 2.43 and 2 at 2.45 Å), 2 Cu at 2.42 Å and 4 Y at 3.13 Å [icosahedron]", "Cu": "9 Ni (6 at 2.42 and 3 at 2.81 Å) and 3 Y at 2.81 Å"}, "shortest_distances_of_other_pairs_Å": {"Y–Y": 3.92, "Cu–Cu": 3.92}, "lowest_mixture_of_other_formulas": [{"formula": "YNi5", "space_group": "P6/mmm", "share_of_atoms": 0.667, "formation_energy_eV_per_atom": -0.292, "structure_is_from": "the Materials Project"}, {"formula": "YNi2Cu3", "space_group": "P6/mmm", "share_of_atoms": 0.333, "formation_energy_eV_per_atom": -0.243, "structure_is_by_analogy": true}], "energy_above_that_mixture_meV_per_atom": 2}, "structure": {"cell": {"a": 4.875, "c": 3.919}, "sites": [["Y", "1a", 0, 0, 0], ["Ni", "1c", "1/3", "2/3", 0], ["Ni", "3k", 0.4994, 0.5006, 0.5], ["Cu", "1e", "2/3", "1/3", 0]], "relaxed_in": "r²SCAN", "before_relaxation": {"source": "a guess, made by putting other elements into another crystal's structure, and relaxing or resizing it with learned potentials", "space_group": "P-6m2", "cell": {"a": 4.869, "c": 3.919}, "sites": [["Y", "1a", 0, 0, 0], ["Ni", "1c", "1/3", "2/3", 0], ["Ni", "3k", 0.499, 0.501, 0.5], ["Cu", "1e", "2/3", "1/3", 0]]}}, "notes_on_the_results": {"notes": ["Another structure of this formula, one built by analogy with a form of NdNi₄Cu, in space group Cmmm, lies 11 meV per atom above the crystal.", "The relaxed crystal is itself among the listed phases, one built by analogy with a form of TbNi₄Cu.", "DFT often gives a metal weak moments that the real one lacks, so this one's may not be real."]}, "run_times": {"relaxation_and_ground_state": ["The learned potential PET-OMat, first guess at the structure, which DFT may not use (6 atoms): 9 s on 4 vCPUs (AMD EPYC).", "r²SCAN single point, 5 runs (6 atoms): from 9 s (150 k-points, spin-polarised) to 36 s (1,300 k-points, spin-polarised) on 4 vCPUs (AMD EPYC), summing to 92 s.", "r²SCAN relaxation, 4 runs (spin-polarised): from 12 s (6 atoms, 640 k-points, 4 steps) to 65 s (12 atoms, 650 k-points, 5 steps) on 16 vCPUs (AMD EPYC), summing to 2.3 min.", "r²SCAN single point, 3 runs (spin-polarised, light settings): from 39 s (6 atoms, 640 k-points) to 1.9 min (12 atoms, 320 k-points) on 4 vCPUs (AMD EPYC), summing to 3.9 min.", "r²SCAN single point, 4 runs (12 atoms, spin-polarised): from 49 s (320 k-points, light settings) to 5.2 min (384 k-points, light settings) on 16 vCPUs (AMD EPYC), summing to 11 min.", "r²SCAN single point (12 atoms, 650 k-points, spin-polarised): 5.5 min on 32 vCPUs (AMD EPYC).", "r²SCAN single point with band energies (6 atoms, 1,300 k-points, bands at 234 k-points, spin-polarised): 16 s on 16 vCPUs (AMD EPYC).", "Together these used 6.8 vCPU-hours."]}}